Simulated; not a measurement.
{"formula": "HfSnS3", "space_group": "Pnma", "property": "point defect", "of": {"defect": "Hf on Sn's site"}, "method": {"name": "r²SCAN+rVV10 supercell at one k-point, searched from several starting structures in PBEsol, corrected for its size, and set against HSE06's band edges", "program": "VASP 6.6.1, with our DFT code for the band edges and the permittivity, and pydefect 0.10.1 for the correction"}, "notes": ["Charges from +2 to −2 were calculated, in a supercell of 60 atoms whose images lie 9.9 Å apart. There, at one mean-value k-point, away from Γ, VASP relaxed 20 defect structures with PBEsol, and then, with r²SCAN+rVV10, the best at each charge that the defect held. A relaxation stops, often at its first step in the second functional, once it is predicted to gain under 4 meV more in the first or 8 meV in the second, and that gain is counted. One that runs out of steps may have up to 50 meV left. The size correction (after Kumagai and Oba) uses a static permittivity of 15 to 28 by axis.", "Where Hf has a partly filled d or f shell, its levels are less sure, since r²SCAN misplaces such a shell.", "Only the nearest neighbours are listed, so longer bonds may be left out.", "The remaining notes are on the crystal's structure and ground state.", "The gap in r²SCAN+rVV10 is typically 20 to 30% too narrow, by our tests."], "caution": "Some of these results are doubtful; see the notes after them.", "structure": {"cell": {"a": 9.232, "b": 3.694, "c": 13.888}, "sites": [["Hf", "4c", 0.1604, 0.25, 0.0498], ["Sn", "4c", 0.0439, 0.25, 0.6712], ["S", "4c", 0.0142, 0.25, 0.8933], ["S", "4c", 0.1723, 0.25, 0.4942], ["S", "4c", 0.2691, 0.25, 0.2158]], "relaxed_in": "r²SCAN+rVV10", "starting_structure": "a measured one from the Crystallography Open Database"}, "values": {"host_band_gap_eV": 1.67, "stable_charges": [2, 1], "further_charges_may_be_stable": true, "transition_levels": [{"charges": "+2/+1", "above_valence_band_eV": null, "below_conduction_band_eV": null}], "formation_energy_with_fermi_level_at_valence_band_top_eV": {"+2": 0.02, "+1": null}, "formation_energy_with_fermi_level_in_mid_gap_eV": 1.69, "growth_for_these_energies": {"favours_the_defect": "most", "chemical_potentials_from_elements_at_0_K_eV": {"Hf": -3.21, "Sn": 0.0}, "in_equilibrium_with": ["elemental Sn", "solid HfS₂ from the Materials Project"]}, "opposite_growth": {"chemical_potentials_from_elements_at_0_K_eV": {"Hf": -4.43, "Sn": -0.52}, "in_equilibrium_with": ["solid Sn₂S₃ from the Materials Project"], "adds_to_formation_energy_eV": 0.7}, "unpaired_electrons": {"+2": 0, "+1": 1}}, "ground_state": {"method": "r²SCAN+rVV10", "program": "our DFT code", "energy_above_hull_meV_per_atom": 0, "magnetic_order": "none"}, "notes_on_the_results": {"notes": ["Aligned by the mean electrostatic potential, HSE06's valence-band top lies 0.20 eV below r²SCAN+rVV10's, and its conduction-band bottom 0.21 eV above r²SCAN+rVV10's, whose gap is 1.26 eV with the supercell's settings. These values leave out spin–orbit coupling, which hardly changes the ground state's gap. Unless it is said below, a deep level stays put while those edges move, so its depth changes by that edge's shift.", "It isn't known whether the defect can turn negative.", "At a charge of +2, it has 5 S at 2.37 to 2.60 Å, where Sn had 4 S at 2.60 to 3.10 Å (of which 1 S is now 4.30 Å away), and lies 1.2 Å off the site, and 2 S atoms have moved 0.8 Å towards the defect's site. At a charge of +1 the defect has the localised electron. It is shared by two Hf, which close from 3.78 to 3.53 Å and hold 29% and 22% of its orbital.", "The following capture's numbers are only for information, and aren't settled, since the energy of one of its two charges isn't. At a charge of +1 the defect can capture a hole from the valence-band top, which frees 1.25 eV. The atoms then move, by 4.5 amu^½ Å in mass-weighted distance, and give 0.63 eV to phonons, so the emission peaks at 0.62 eV. Of that relaxation, 0.15 eV is the correction for the cell's size, mostly for the ions' polarisation beyond it. The motion and its forces are only those within the cell. By the forces that set off that motion, the phonons' mean energy is 24 meV, and so the Huang–Rhys factor is 26. That makes the band 0.29 eV wide at half its height in the cold, and 0.44 eV at 300 K. The two states' parabolas cross 0.15 eV up, which is the classical barrier to capture without light. Any error in HSE06's gap passes into these energies.", "These further numbers aren't settled. A state at a charge of 0 isn't counted, since this method can't put a further, loosely held electron on the same footing as the trapped first one. If it is counted, then by r²SCAN+rVV10's own states, at +2, +1, 0 and −1, without the trapped one, (+1/0) lies 0.07 eV below the conduction-band bottom. A carrier in a wide orbital is counted from its band edge there, and moves with it from r²SCAN to HSE06. The energy of so spread an electron depends on the cell. At its one k-point, the perfect crystal's lowest empty level lies 0.38 eV above the conduction-band bottom.", "At a charge of +1 the electron is loosely trapped. In our tests such ones came out up to 1.1 eV deeper than in HSE06, so that charge's energy and levels aren't settled. Whether a charge more negative than +1 is stable isn't known, since that turns on an energy that this method can't give.", "These numbers aren't settled, and are only for information. With the Fermi level at the valence-band top, the formation energy came out at 1.27 eV at a charge of +1 and 2.92 eV or less at 0. A bound isn't a run's energy, but that of the next charge with a weakly bound carrier added. A localised carrier's energy is from an orbital of the distorted cell without it, and moves with its band edge from r²SCAN to HSE06. Counted from the valence-band top, the runs put the level (+2/+1) at 1.25 eV."], "on_the_method": {"known_error": "This sort of defect wasn't checked systematically, but donors' levels deeper than 0.1 eV were 0.4 eV from measured ones on average, and anion vacancies' 0.6 eV; formation energies were 0.5 eV off for Schottky and Frenkel pairs, nearly all in halides, and a like calculation of neutral oxygen vacancies was 0.8 eV off."}}, "run_times": {"this_property": ["Our DFT code, r²SCAN single point, 2 runs (20 atoms): 7 s (20 k-points) and 30 s (84 k-points) on 4 vCPUs (AMD EPYC).", "Our DFT code, r²SCAN single point with band energies, 2 runs (20 atoms, 20 k-points): 11 s (bands at 20 k-points) and 14 s (bands at 92 k-points) on 16 vCPUs (AMD EPYC).", "Our DFT code, HSE06 single point with band energies (20 atoms, 32 k-points, bands at 4 k-points): 3.8 min on 32 vCPUs (AMD EPYC).", "Our DFT code, r²SCAN single point with band energies (20 atoms, 48 k-points, bands at 4 k-points): 32 s on 4 vCPUs (AMD EPYC).", "Our DFT code, r²SCAN DFPT Γ-point phonons, permittivity and Born charges with their ground state (20 atoms, 60 k-points, further k-points of its own for the field's response): 3.5 min on 16 vCPUs (AMD EPYC).", "pydefect, finite-size charge corrections, 20 runs: 2 to 3 s each on 4 vCPUs, summing to 43 s.", "Its runs, timed or not, include those on the perfect crystal, and any on an element, but not those behind its hull of competing phases."]}}